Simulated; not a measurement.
{"fragment": "AlH2(CH3)", "formula": "AlCH5", "face": "CoAl(110)", "about": "Part of a network of reactions for the thermal atomic layer deposition of CoAl on itself. The slab was cut from the crystal at rev-vdW-DF2's lattice (a = 2.839 Å), and is 6.2 Å thick, with its lowest 50% of atoms held and Al and Co outermost. It's the face that NiAl and RhAl have lowest in rev-vdW-DF2, and its surface energy is 5% above that of CoAl's own lowest, (210), at the middle of the film's range of chemical potentials. In rev-vdW-DF2's tests of this slab with Cl, CO and an adatom, a finer k-mesh than the energies' moved an energy of adsorption by up to 0.02 eV (0.8%), a wider cell (where the site was the same) by 0.006 eV (0.3%), and more held layers by 0.04 eV (1.9%), where the percentages are of those energies' mean size. The clean slab has no moment in rev-vdW-DF2, but r²SCAN+rVV10 has a magnetic state that is 41 meV an atom lower, which isn't used.", "method": "Plane-wave PAW DFT. rev-vdW-DF2 made the structures and vibrations, from starts that learned potentials proposed, and r²SCAN+rVV10, optB88-vdW and RPBE are single points on those structures. optB88-vdW is close kin to rev-vdW-DF2, so their agreement shows little, and RPBE has no dispersion, so it binds large fragments too weakly. A star marks what is adsorbed. Each fragment is alone in its cell on a clean face, where a film that grows is crowded and rough. Energies are electronic, with no zero-point energy unless they say so. The slab is Al32Co32, with its lowest 32 atoms held, in a cell of 0.91 nm² by 22.5 Å, with a dipole correction. Its k-mesh is 2×2 shifted for structures and 3×3 shifted for energies, which are extrapolated from a Gaussian smearing of 0.2 eV. Each energy had a search for lower electronic states. rev-vdW-DF2's also tested for a magnet, and the other methods have spin only where it found one. Free molecules and solids were relaxed in rev-vdW-DF2 too, in cells and meshes of their own, and each method has one cutoff for them and the slab. Atoms count as bonded within 1.22 times the sum of their covalent radii plus 0.1 Å, and hollows of different stacking aren't told apart. Wavenumbers are with the slab held still, so by the reduced mass the stretch of a bond to one of its atoms is too low, by up to about half where that atom is much the lighter.", "search": "The learned potential PET-MAD relaxed 40 starts, which were made by docking it at random sites. It then tried 16 changes to the lowest. Another learned potential relaxed 96 more starts. DFT relaxed 2 of the proposed structures.", "known_errors": ["Against 9 binding energies of H, O and small molecules on Ru, Rh and Ir, derived from measurements, the mean absolute error was 0.33 eV (29% of the mean size) in rev-vdW-DF2, 0.49 (43%) in r²SCAN+rVV10, 0.33 (29%) in optB88-vdW and 0.29 (25%) in RPBE. In rev-vdW-DF2, all of them were too strong. RPBE's error is mostly that of NH₃ and two alkanes, which it binds too weakly or not at all. In rev-vdW-DF2, 7 differences between them of over 0.2 eV (0.61 on average) were 25% off, and 100% had the right sign. So rev-vdW-DF2 missed our pass mark (0.2 eV and 25%, with differences under 50% off and 85% right in sign). Trends between faces are barely tested. No measured case had a halogen, a precursor or a large ligand, or was on Mo or a compound.", "In all 26 whole reactions that were checked against tabulated enthalpies (of metal halides, carbonyls and RuO₄), all four methods put the way from the gaseous precursor to the film too far uphill, by a mean 1.6 to 1.9 eV a molecule (47% to 57% of the mean size). Their spread doesn't show this error, and how it's shared among the steps is unknown.", "A random 75 early fragments were searched again, about three times as hard and from another seed. In rev-vdW-DF2 that found a state over 0.1 eV lower (3% of a mean formation energy) in 6 of them, by at most 0.8 eV. The larger ones among them had had about 50 to 65 starts on PET-MAD, where later ones have 112."], "first_starts_that_became_something_else_on_PET-MAD": {"Al(CH3)* + 2 H*": 5, "AlH2* + CH3*": 1, "AlH(CH3)* + H*": 1}, "adsorption_energy_eV": {"reaction": "AlH2(CH3)(g) → AlH2(CH3)*", "rev-vdW-DF2": -3.7, "r²SCAN+rVV10": -4.22, "optB88-vdW": -3.5, "RPBE": -3.11, "range": "1.11 eV, 31% of their mean size (0.72 eV without RPBE)", "signs": "agree"}, "formation_energy_eV": {"reaction": "Al(solid) + CH4(g) + 0.5 H2(g) → AlH2(CH3)*", "rev-vdW-DF2": -2.11, "r²SCAN+rVV10": -2.47, "optB88-vdW": -2.1, "RPBE": -1.56, "range": "0.91 eV, 44% of their mean size (0.37 eV without RPBE)", "signs": "agree"}, "desorption": {"about": "Whole, by detailed balance with an ideal gas, assuming that every collision sticks with no barrier, on 15 sites a nm². It may react sooner. The adsorbate's atoms vibrate harmonically on a rigid slab, with imaginary modes and those under 50 cm⁻¹ raised to that, which understates the entropy of what is loosely bound.", "°C": [200, 300, 400], "rev-vdW-DF2_zero_point_change_on_adsorbing_eV": 0.02, "free_energy_of_adsorption_at_10_Pa_eV": {"rev-vdW-DF2": [-2.49, -2.25, -2.01], "r²SCAN+rVV10": [-3.01, -2.77, -2.54], "optB88-vdW": [-2.3, -2.06, -1.82], "RPBE": [-1.9, -1.66, -1.42]}, "log10_rate_constant_per_s": {"rev-vdW-DF2": [-22.4, -15.7, -11.1], "r²SCAN+rVV10": [-28.0, -20.3, -15.0], "optB88-vdW": [-20.4, -14.0, -9.6], "RPBE": [-16.1, -10.5, -6.6], "range": [11.9, 9.8, 8.4], "range_without_RPBE": [7.6, 6.3, 5.4]}}, "in_rev-vdW-DF2": {"bonded": "Al to 2 Al and 2 Co; H to 1 Co (×2)", "bonds_to_the_slab_Å": {"Al1–Co(s)": [2.35, 2.35], "Al1–Al(s)": [2.81, 2.82], "H6–Co(s)": [1.53], "H7–Co(s)": [1.53]}, "own_bonds_Å": {"Al1–C2": 1.95, "C2–H3": 1.1, "C2–H4": 1.1, "C2–H5": 1.1, "Al1–H6": 2.02, "Al1–H7": 2.01}, "bader_charge_e": 0.45, "bader_charges_e": {"Al1": 1.86, "C2": -0.74, "H3": 0.01, "H4": 0.01, "H5": 0.01, "H6": -0.36, "H7": -0.36}, "work_function_eV": {"clean": 5.0, "with_it": 4.6}, "d_band_centre_of_the_bonded_atoms_when_clean_eV": -0.72, "largest_move_of_a_slab_atom_Å": 0.14, "wavenumbers_cm-1": "10i 56 96 151 201 221 236 253 508 536 630 656 666 1180 1397 1398 1777 1785 2938 3009 3024", "poses_and_their_eV_above_it_on_the_structures_mesh": [["Al to 2 Al and 2 Co; H to 1 Co (×2)", 0.0], ["Al to 2 Al and 2 Co; H to 1 Al; H to 1 Co", 0.81]], "structure_Å": "Al1 0.00 0.00 1.80; C2 0.02 0.01 3.75; H3 1.01 -0.28 4.12; H4 -0.20 1.02 4.13; H5 -0.72 -0.69 4.16; H6 -1.11 -1.63 1.37; H7 1.15 1.59 1.37; Al(s) 1.71 -1.20 -0.10; Al(s) -1.69 1.20 -0.09; Co(s) -0.82 -1.17 -0.06; Co(s) 0.84 1.17 -0.06"}, "run_times": ["a search for a fragment's poses with the learned potential PET-MAD (71 atoms): 219 s on 16 vCPUs (AMD EPYC).", "relaxations with a learned potential, and not DFT (71 atoms): 12 s on one shared H100.", "rev-vdW-DF2 relaxation of a slab, 3 runs (64 to 71 atoms): 17 to 78 s each on 16 vCPUs (AMD EPYC).", "rev-vdW-DF2 single point on a slab, with a search for lower electronic states, 3 runs (64 to 71 atoms): 11 to 361 s each on 16 vCPUs (AMD EPYC).", "r²SCAN+rVV10 single point on a slab, with a search for lower electronic states, 2 runs (64 to 71 atoms): 62 to 117 s each on 16 vCPUs (AMD EPYC).", "optB88-vdW single point on a slab, with a search for lower electronic states, 2 runs (64 to 71 atoms): 23 to 53 s each on 16 vCPUs (AMD EPYC).", "RPBE single point on a slab, with a search for lower electronic states, 2 runs (64 to 71 atoms): 15 to 38 s each on 16 vCPUs (AMD EPYC).", "rev-vdW-DF2 force constants of an adsorbate by finite differences in the DFT code, 2 runs (71 atoms): 258 to 329 s each on 16 vCPUs (AMD EPYC)."]}